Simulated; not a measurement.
{"formula": "ScHfCoIr", "space_group": "F-43m", "property": "surface energy and work function", "of": {"face": "(1 1 1)", "terminations": ["Sc, with Ir at 0.93 Å beneath it as cut", "Co, with Hf at 0.93 Å beneath it as cut"]}, "method": {"name": "r²SCAN on a slab", "program": "dft", "known_error": "In our r²SCAN tests on four faces of Fe and Ni, work functions were 0.25 to 1.0 eV too low, and Fe's mean surface energy matched measurement; other magnets' are untested."}, "notes": ["The slab was started in the crystal's magnetic order, and no other was tried at the face.", "The surface stress is rough: in our test on one face of a metal, it went from 0.8 to 1.9 N/m with the mesh and the thickness.", "The moments are sizes, for each element's outermost atoms, however deep those lie. Each is within a sphere whose radius is about 0.4 of its atom's shortest bond, so a change in that bond at the face changes the value by that alone.", "The cut breaks 16.8 Co–Ir (3.21 Å), 16.8 Sc–Co (2.78 Å), 16.8 Sc–Hf (3.21 Å), 5.6 Hf–Co (2.78 Å), 5.6 Hf–Ir (2.78 Å) and 5.6 Sc–Ir (2.78 Å) bonds per nm², for the two new faces together.", "The slab's two sides differ, so its energy and stress are their means, and any pair of numbers is in the order of the terminations.", "The slab is bare and stoichiometric. A learned potential (PET-OMat) chose its cut and starting positions, from which r²SCAN relaxed it, with its middle held. A reconstruction may have been missed, and no other thickness was tried.", "The values leave out spin–orbit coupling.", "The remaining notes are on the crystal's structure and ground state.", "r²SCAN can give a metal moments that are too large, or that the real one lacks, and can choose the wrong order."], "caution": "Some of these results are doubtful; see the notes after them.", "structure": {"cell": {"a": 6.416}, "sites": [["Sc", "4a", 0, 0, 0], ["Hf", "4b", 0.5, 0.5, 0.5], ["Co", "4c", 0.25, 0.25, 0.25], ["Ir", "4d", 0.75, 0.75, 0.75]], "relaxed_in": "r²SCAN", "starting_structure": "a calculated one from the Alexandria database", "slab": {"atoms": 12, "thickness_A": 11.1, "surface_cell": {"a": 4.54, "b": 4.54, "gamma": 120.0}}}, "values": {"mean_surface_energy_J_per_m2": 2.11, "work_function_eV": [2.85, 3.7], "mean_tensile_surface_stress_averaged_over_directions_N_per_m": 2.1, "outer_atoms_move_out_from_slab_middle_A": [{"Sc": -0.03}, {"Co": -0.33}], "moment_within_spheres_of_topmost_atoms_μB": [{"Co": 1.41}, {"Co": 1.68}], "their_moment_within_spheres_in_the_crystal_μB": [{"Co": 1.51}, {"Co": 1.51}]}, "ground_state": {"method": "r²SCAN", "program": "dft", "energy_above_hull_meV_per_atom": 0, "magnetic_order": "ferromagnetic"}, "notes_on_the_results": {"notes": ["Those differ slightly, which adds to the error of any difference between the runs, and can by itself fail a check.", "Another cut of this face gives 2.12 J/m², as the mean of its two sides."]}, "run_times": {"this_property": ["The learned potential PET-OMat, first guess at the structure, which DFT may not use (4 atoms): 14 s on 4 vCPUs (Intel Xeon).", "The learned potential PET-OMat, screening and relaxations of candidate slabs, 3 runs (at most 96 atoms): from 25 s (1 face) to 71 s (8 faces) on 16 vCPUs, summing to 2.0 min.", "r²SCAN relaxation in a fixed cell, 5 runs (spin-polarised, cell with vacuum): from 35 s (12 atoms, 64 k-points, 6 steps) to 4.6 min (24 atoms, 40 k-points, 6 steps) on 16 vCPUs (Intel Xeon), summing to 14 min.", "r²SCAN single point, 7 runs (spin-polarised): from 35 s (12 atoms, 144 k-points, cell with vacuum) to 4.0 min (32 atoms, 81 k-points, cell with vacuum) on 16 vCPUs (Intel Xeon), summing to 18 min.", "r²SCAN single point, 2 runs (4 atoms, spin-polarised): 2.4 min (2,592 k-points) and 2.9 min (3,024 k-points) on 4 vCPUs (Intel Xeon).", "r²SCAN single point (4 atoms, 3,132 k-points, spin-polarised): 19 min on 4 vCPUs (Intel Xeon).", "Together these used 11 vCPU-hours.", "These runs were for 5 cuts of its faces together."]}}